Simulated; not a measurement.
{"formula": "Pd12Ga3Sn", "space_group": "P4/mmm", "property": "electric field gradients and quadrupole couplings", "method": {"name": "r²SCAN", "program": "dft", "known_error": "In our tests on 74 crystals, 83 quadrupole couplings of various elements lay typically 10% from the measured ones, and within 25% four times in five, though small ones can be far off."}, "notes": ["Spin–orbit coupling is left out, which can move the gradients at and beside Sn. In our tests it moved some heavy elements' by next to nothing, and Bi's in Bi₂Se₃ by over half."], "caution": "Some of these results are doubtful; see the notes after them.", "values": {"sites": null}, "structure": {"cell": {"a": 3.934, "c": 15.516}, "sites": [["Pd", "1a", 0, 0, 0], ["Pd", "1b", 0, 0, 0.5], ["Pd", "2g", 0, 0, 0.2455], ["Pd", "4i", 0, 0.5, 0.1224], ["Pd", "4i", 0, 0.5, 0.3683], ["Ga", "1c", 0.5, 0.5, 0], ["Ga", "2h", 0.5, 0.5, 0.2445], ["Sn", "1d", 0.5, 0.5, 0.5]], "relaxed_in": "r²SCAN", "starting_structure": "a calculated one from the Alexandria database"}, "ground_state": {"method": "r²SCAN", "program": "dft", "energy_above_hull_meV_per_atom": 51, "magnetic_order": "none"}, "notes_on_the_results": {"notes": ["The gradients are for atoms at rest. Vzz is the tensor's principal value of largest size, in 10²¹ V/m², and η its asymmetry. C_Q is the size of eQVzz/h, for ⁶⁹Ga, which has spin 3/2 and Q = +171 mb (Stone, IAEA, INDC(NDS)-0833, 2021). A site's number counts its element's sites in the structure's order. None is given as a value, since a gradient at Ga didn't settle.", "At Ga1, Vzz = −0.024 along c and η = 0, so ⁶⁹Ga has C_Q = 0.098 MHz and its NQR line at 0.049 MHz. A coarser mesh of k-points changes it by 139%.", "The gradient at Ga2 didn't settle, since its Vzz of about −0.02 changes by 0.08 on a coarser mesh of k-points.", "By Löwdin's projections, Ga1's p orbital along the axis of Vzz holds 0.68 electrons, and the two across it 0.69 each on average. These counts move charge from anions to cations, so they compare only between sites with like neighbours, and to about 0.03 electron. In our tests an imbalance of under 0.2 electron followed the gradient poorly.", "Vzz at other sites: Pd1 −3.66, Pd2 −7.52, Pd3 −4.49, Pd4 −4.95, Pd5 −6.44, Sn +0.80.", "At another element's site that isn't called unsure, a coarser mesh of k-points may change the gradient by up to a quarter, or by 0.04 × 10²¹ V/m² where it is small."]}, "run_times": {"this_property": ["r²SCAN single point with electric field gradients (16 atoms, 768 k-points): 26 s on 16 vCPUs (Intel Xeon).", "r²SCAN single point with electric field gradients (16 atoms, 392 k-points): 54 s on 4 vCPUs (Intel Xeon).", "r²SCAN single point (16 atoms, 864 k-points): 53 s on 16 vCPUs (Intel Xeon).", "Together these used 25 vCPU-minutes."]}}